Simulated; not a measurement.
{"formula": "K4Y3ScSe8", "space_group": "R-3m", "property": "refractive index and optical absorption", "method": {"name": "r²SCAN+rVV10 by independent particles, moved to HSE06's gap, without excitons, local fields, phonons or spin–orbit coupling", "program": "dft", "known_error": "In our tests on 54 crystals with direct gaps over 1.2 eV, it missed the refractive index measured below the gap by 3% on average, while Abbe numbers were about a quarter too high, and absorption near the edge was often only half the measured."}, "notes": ["The onsets share the error of HSE06's gap. In our tests on 150 semiconductors to which it gave 1 to 4 eV, HSE06 missed the measured gap by 0.3 eV on average, and was up to about 1 eV too narrow in ionic ones.", "The remaining notes are on the crystal's structure and ground state.", "The gap in r²SCAN+rVV10 is typically 20 to 30% too narrow, by our tests."], "caution": "Some of these results are doubtful; see the notes after them.", "values": {"refractive_index_at_long_wavelengths": 2.3, "electronic_permittivity": 5.28, "refractive_index_at_589_nm": 2.46, "refractive_index_at_589_nm_by_polarisation": {"across c": 2.52, "along c": 2.33}, "birefringence_at_long_wavelengths": 0.129, "birefringence_at_589_nm": 0.184, "abbe_number": null, "onset_of_direct_absorption_at_1_per_μm_eV": 3.11, "onset_above_band_gap_eV": 0.53, "onset_of_direct_absorption_at_10_per_μm_eV": 3.51, "direct_absorption_at_589_nm_per_μm": 0, "efficiency_of_an_ideal_solar_cell_0.5_μm_thick_by_direct_absorption_percent": 4.0}, "structure": {"cell": {"a": 8.257, "c": 22.645}, "sites": [["K", "3a", 0, 0, 0], ["K", "9e", 0.5, 0, 0], ["Y", "9d", 0.5, 0, 0.5], ["Sc", "3b", 0, 0, 0.5], ["Se", "6c", 0, 0, 0.2365], ["Se", "18h", 0.1614, 0.8386, 0.568]], "relaxed_in": "r²SCAN+rVV10", "starting_structure": "a calculated one from the Alexandria database"}, "ground_state": {"method": "r²SCAN+rVV10", "program": "dft", "energy_above_hull_meV_per_atom": 7, "magnetic_order": "none"}, "notes_on_the_results": {"notes": ["Every transition is moved up by 0.54 eV, which makes the least direct gap 2.58 eV, as in HSE06. That is also its band gap. The calculated cell is nearly 4 copies of a smaller one, whose bands it folds together, so the least direct gap here may be an indirect gap of that smaller cell.", "The transition across r²SCAN+rVV10's least direct gap, at Γ in this cell's folded zone, is forbidden or nearly so: its Kane energy 2|p|²/m is under 0.01 eV. The first transition at that point whose mean Kane energy is 1 eV or more lies 0.89 eV higher.", "Direct absorption that is under 1 per μm, but can still matter in a thick piece, begins at the least direct gap of 2.58 eV.", "Some polarisation reaches 1 per μm at 3.05 eV, and at 3.42 eV all of them do, a spread of 0.36 eV. By axis, it is first reached at 3.05 eV across c and 3.42 eV along c.", "Up to 10 eV, the mean ε₂, smoothed by 0.1 eV, has peaks of 7.9 at 3.8 eV and 7.1 at 7.5 eV.", "The mean index rises by 0.1466 from 656 to 486 nm, for an Abbe number of 9.9, which doesn't count, since the crystal absorbs at or near those wavelengths.", "Sunlight (AM1.5G) offers 5.2 mA/cm² above the band gap of 2.58 eV, of which a film 500 nm thick on a mirror, with no reflection at its front, absorbs 1.9. With only the radiative loss of a perfect absorber with that gap, a film's efficiency would be 4.0%.", "Spin–orbit coupling, which is left out, narrows the band gap by 0.15 eV, and may move the onsets by as much."]}, "run_times": {"this_property": ["HSE06 single point with band energies (16 atoms, 25 k-points, bands at 3 k-points): 28 s on 16 vCPUs (Intel Xeon).", "r²SCAN+rVV10 single point with independent-particle optics (16 atoms, 50 k-points, 204 bands, k·p interpolation between the k-points): 1.8 min on 4 vCPUs (Intel Xeon).", "r²SCAN+rVV10 single point with independent-particle optics (16 atoms, 50 k-points, 1 k-point for the optics, 50 empty bands): 57 s on 4 vCPUs (Intel Xeon).", "Together these used 19 vCPU-minutes."]}}